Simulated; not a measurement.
{"formula": "TiTa2Se4S2", "space_group": "P3m1", "property": "plasma frequency and Fermi velocity", "method": {"name": "r²SCAN+rVV10", "program": "The DFT code and BoltzTraP2 26.3.1", "known_error": "In our tests on 28 metals, its plasma frequencies missed the measured ones by 13% in the median and were mostly too high, most of all in the magnets Fe and FeSn, at 1.7 and 2.6 times the measured."}, "notes": ["BoltzTraP2 interpolated the bands from 920 irreducible k-points. The sums over the Fermi surface are at 300 K, without spin–orbit coupling. The plasma frequency is Drude's, unscreened. All electrons are taken to have one mean free path λ, which isn't calculated. Correlations that make electrons heavier are left out.", "These are the figures of the magnetic order that is given, and can change much with that order.", "The remaining notes are on the crystal's structure and ground state.", "The magnetic orders were compared without spin–orbit coupling, which is strong on Ta, and can change which is lowest.", "r²SCAN+rVV10 can give a metal moments that are too large, or that the real one lacks, and can choose the wrong order."], "caution": "The crystal's structure or ground state is in some doubt; see the notes after the results.", "structure": {"cell": {"a": 3.418, "c": 19.563}, "sites": [["Ti", "1a", 0, 0, 0], ["Ta", "1a", 0, 0, 0.3456], ["Ta", "1b", "1/3", "2/3", 0.6807], ["Se", "1a", 0, 0, 0.5948], ["Se", "1a", 0, 0, 0.7663], ["Se", "1b", "1/3", "2/3", 0.26], ["Se", "1b", "1/3", "2/3", 0.4315], ["S", "1b", "1/3", "2/3", 0.0753], ["S", "1b", "1/3", "2/3", 0.9243]], "relaxed_in": "r²SCAN+rVV10", "starting_structure": "a calculated one from the Alexandria database"}, "values": {"plasma_frequency_eV": 1.64, "rms_fermi_velocity_1e5_m_per_s": 2.45, "resistivity_times_mean_free_path_1e-16_ohm_m2": 49.1, "lowest_plasma_frequency_eV": 0.82, "highest_plasma_frequency_eV": 1.92, "resistivity_times_mean_free_path_along_best_axis_1e-16_ohm_m2": 36.4, "resistivity_times_mean_free_path_along_worst_axis_1e-16_ohm_m2": 161, "spin_polarisation_of_current_percent": 12}, "ground_state": {"method": "r²SCAN+rVV10", "program": "dft", "energy_above_hull_meV_per_atom": 95, "magnetic_order": "ferromagnetic", "kind_of_order_is_decided_in_this_method": false}, "notes_on_the_results": {"notes": ["The plasma frequency is 1.92 eV in the ab plane and 0.82 along c, with a root mean square of 1.64.", "The resistivity times λ is 36.4 × 10⁻¹⁶ Ω m² in the ab plane and 161 along c, with a harmonic mean of 49.1.", "The mean plasma frequency is 1.23 eV for the majority spin and 1.09 eV for the minority spin, which add in squares. In these sums the two spins have 0.11 and 0.26 states per eV and atom, with root-mean-square velocities of 3.37 and 1.94 × 10⁵ m/s. With one relaxation time, the current's spin polarisation is 12%, in favour of the majority spin.", "The remaining notes are on the crystal's structure and ground state.", "The magnetic order is undecided, since the lowest states are too close to rank with confidence."]}, "run_times": {"this_property": ["r²SCAN+rVV10 single point with band energies, 7 runs (9 atoms, 450 k-points, spin-polarised): from 19 s (bands at 48 k-points) to 1.9 min (bands at 920 k-points) on 16 vCPUs (AMD EPYC), summing to 6.1 min.", "BoltzTraP2, band interpolation and Boltzmann transport, 4 runs (9 atoms, 8 bands): from 3 s (150 irreducible k-points) to 6 s (920 irreducible k-points) on 4 vCPUs (AMD EPYC), summing to 18 s.", "Together these used 99 vCPU-minutes."]}}